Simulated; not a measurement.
{"formula": "ZnGa2O4", "space_group": "Imma", "property": "point defect", "of": {"defect": "Zn on Ga's site", "site": ["Ga", "4e", 0, 0.25, 0.6347]}, "method": {"name": "r²SCAN supercell at one k-point, searched from several starting structures in PBEsol, corrected for its size, and set against HSE06's band edges", "program": "VASP 6.6.1, with our DFT code for the band edges and the permittivity, and pydefect 0.10.1 for the correction", "known_error": "This sort of defect wasn't checked systematically, but donors' levels deeper than 0.1 eV were 0.4 eV from measured ones on average, and anion vacancies' 0.6 eV, and localised holes were up to 0.8 eV too deep; formation energies were 0.5 eV off for Schottky and Frenkel pairs, nearly all in halides, and a like calculation of neutral oxygen vacancies was 0.8 eV off."}, "notes": ["Charges from +1 to −1 were calculated, in a supercell of 84 atoms whose images lie 10.2 Å apart. There, at one mean-value k-point, away from Γ, VASP relaxed nine defect structures with PBEsol, and then, with r²SCAN, the best at each charge that the defect held. A relaxation stops, often at its first step in the second functional, once it is predicted to gain under 4 meV more in the first or 8 meV in the second, and that gain is counted. One that runs out of steps may have up to 50 meV left. The size correction (after Kumagai and Oba) uses a static permittivity of 10.8 to 11.9 by axis. Of two sites it is on the one that is lowest at a charge of −1, by 0.37 eV in PBEsol. Its other charges were started only there, and on another site its levels may differ.", "The remaining notes are on the crystal's structure and ground state.", "The gap of an oxide of Zn, Cd, In or tetravalent Sn in r²SCAN is often half the real one."], "caution": "Some of these results are doubtful; see the notes after them.", "values": {"host_band_gap_eV": 3.36, "stable_charges": [0, -1], "further_charges_may_be_stable": true, "transition_levels": [{"charges": "0/-1", "above_valence_band_eV": 0.87, "below_conduction_band_eV": 2.49, "kind": "hole localised at the defect"}], "formation_energy_with_fermi_level_at_valence_band_top_eV": {"0": 1.43, "-1": 2.3}, "formation_energy_with_fermi_level_in_mid_gap_eV": 0.62, "growth_for_these_energies": {"favours_the_defect": "most", "chemical_potentials_from_elements_at_0_K_eV": {"Zn": -2.17, "Ga": -3.57}, "in_equilibrium_with": ["O₂ gas at 1000 K and 1 bar", "solid Ga₂O₃ from the Materials Project", "solid ZnO from the Materials Project"]}, "opposite_growth": {"chemical_potentials_from_elements_at_0_K_eV": {"Zn": 0.0, "Ga": -0.31}, "in_equilibrium_with": ["elemental Zn", "solid Ga₂O₃ from the Materials Project", "solid ZnO from the Materials Project"], "adds_to_formation_energy_eV": 1.09}, "unpaired_electrons": {"0": 1, "-1": 0}}, "structure": {"cell": {"a": 5.811, "b": 5.934, "c": 8.328}, "sites": [["Zn", "4c", 0.25, 0.25, 0.25], ["Ga", "4a", 0, 0, 0], ["Ga", "4e", 0, 0.25, 0.6347], ["O", "8h", 0, 0.005, 0.2354], ["O", "8i", 0.2352, 0.25, 0.9979]], "relaxed_in": "r²SCAN", "starting_structure": "a guess, made by putting other elements into another crystal's structure, and relaxing or resizing it with learned potentials"}, "ground_state": {"method": "r²SCAN", "program": "our DFT code", "energy_above_hull_meV_per_atom": 57, "magnetic_order": "none"}, "notes_on_the_results": {"notes": ["Aligned by the mean electrostatic potential, HSE06's valence-band top lies 0.99 eV below r²SCAN's, and its conduction-band bottom 0.32 eV above r²SCAN's, whose gap is 2.06 eV with the supercell's settings. Unless it is said below, a deep level stays put while those edges move, so its depth changes by that edge's shift.", "At the level (0/−1) the hole is localised on and around one Zn (one with 6 O neighbours). Its energy is taken from the orbital that it empties, in the distorted cell with that orbital filled, since r²SCAN would spread it out, and moves with the valence-band top from r²SCAN to HSE06. In our tests holes that spread this far over their neighbours came out 0.2 to 0.3 eV too deep in a cell of the usual size. It isn't known whether the defect can turn positive, since no starting structure put a second hole into the first one's distortion.", "At a charge of −1, it has 4 O at 1.95 to 1.99 Å, where Ga had 4 O at 1.86 to 1.89 Å. At a charge of 0 the defect has the localised hole. 32% of its orbital is on one Zn, with 51% in all on four O nearby. The Zn's 6 bonds to O, of 2.00 to 2.11 Å, shorten by between 0.00 and 0.10 Å.", "These energies put the crystal 3 meV per atom above its competing phases of other formulas, which is within the functional's error, so it is taken as level with them, which narrows the chemical potentials' range or fixes them.", "The following capture's numbers are only for information, and aren't settled, since the carrier is loosely trapped, and in GaN such a one's emission came out 0.8 eV too low. At a charge of 0 the defect can capture an electron from the conduction-band bottom, which frees 2.49 eV. The atoms then move, by 1.2 amu^½ Å in mass-weighted distance, and give 0.69 eV to phonons, so the emission peaks at 1.80 eV. Of that relaxation, 0.30 eV is the correction for the cell's size, mostly for the ions' polarisation beyond it. The motion and its forces are only those within the cell. By the forces that set off that motion, the phonons' mean energy is 69 meV, and so the Huang–Rhys factor is 10. That makes the band 0.52 eV wide at half its height in the cold, and 0.55 eV at 300 K. The two states' parabolas cross 1.2 eV up, which is the classical barrier to capture without light. Any error in HSE06's gap passes into these energies.", "By this method a hole also traps itself in the perfect crystal, by 0.33 eV, so no more than the rest of its depth binds it to the defect.", "O₂ is taken as no richer than at 1000 K and 1 bar, and all else is at 0 K. With the Fermi level less than 1.07 eV below the conduction-band bottom its energy is below zero, so it would form until it had pushed the Fermi level back.", "Only the nearest neighbours are listed, so longer bonds may be left out. HSE06 often makes so wide a gap too narrow, by a few tenths of an eV or, in the widest, by over 2 eV, so levels may lie further from one edge or both than is given, and one just inside the true gap may be missed. The edges' error also passes into the formation energies of charged states, and of those with a shallow or localised carrier.", "The remaining notes are on the crystal's structure and ground state.", "The crystal lies 57 meV per atom above another structure of this formula, one from the Materials Project in space group Fd-3m."]}, "run_times": {"this_property": ["Our DFT code, r²SCAN single point (14 atoms, 4×4×4 k-mesh): 8 s on 4 vCPUs (AMD EPYC).", "Our DFT code, HSE06 single point (14 atoms, 4×4×4 k-mesh): 16 s on 16 vCPUs (AMD EPYC).", "Our DFT code, r²SCAN single point with band energies (14 atoms, 5×5×5 k-mesh, bands at 4 k-points): 12 s on 4 vCPUs (AMD EPYC).", "Our DFT code, r²SCAN DFPT Γ-point phonons, permittivity and Born charges with their ground state (14 atoms, 5×5×5 k-mesh, further k-points of its own for the field's response): 43 s on 16 vCPUs (AMD EPYC).", "pydefect, finite-size charge corrections, 16 runs: 2 to 4 s each on 4 vCPUs, summing to 38 s.", "Its runs, timed or not, include those on the perfect crystal, and any on an element, but not those behind its hull of competing phases."]}}